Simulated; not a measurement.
{"formula": "BaCaPd2", "space_group": "Amm2", "property": "plasma frequency and Fermi velocity", "method": {"name": "r²SCAN", "program": "The DFT code and BoltzTraP2 26.3.1", "known_error": "In our tests on 28 metals, its plasma frequencies missed the measured ones by 13% in the median and were mostly too high, most of all in the magnets Fe and FeSn, at 1.7 and 2.6 times the measured."}, "notes": ["BoltzTraP2 interpolated the bands from 16380 irreducible k-points. The sums over the Fermi surface are at 300 K, without spin–orbit coupling. The plasma frequency is Drude's, unscreened. All electrons are taken to have one mean free path λ, which isn't calculated. Correlations that make electrons heavier are left out."], "structure": {"cell": {"a": 4.512, "b": 4.174, "c": 11.467}, "sites": [["Ba", "2a", 0, 0, 0], ["Ca", "2b", 0.5, 0, 0.2749], ["Pd", "2a", 0, 0, 0.7232], ["Pd", "2b", 0.5, 0, 0.5813]], "relaxed_in": "r²SCAN", "starting_structure": "a calculated one from the Alexandria database"}, "values": {"plasma_frequency_eV": 1.61, "rms_fermi_velocity_1e5_m_per_s": 3.94, "resistivity_times_mean_free_path_1e-16_ohm_m2": 82.8, "lowest_plasma_frequency_eV": 1.17, "highest_plasma_frequency_eV": 2.17, "resistivity_times_mean_free_path_along_best_axis_1e-16_ohm_m2": 47.5, "resistivity_times_mean_free_path_along_worst_axis_1e-16_ohm_m2": 135}, "ground_state": {"method": "r²SCAN", "program": "dft", "energy_above_hull_meV_per_atom": 40, "magnetic_order": "none"}, "notes_on_the_results": {"notes": ["The plasma frequency is 2.17 eV along a, 1.29 along c and 1.17 along b, with a root mean square of 1.61. On their own k-mesh, these sums have 0.17 states per eV and atom at the Fermi level.", "The resistivity times λ is 47.5 × 10⁻¹⁶ Ω m² along a, 129 along c and 135 along b, with a harmonic mean of 82.8."]}, "run_times": {"this_property": ["r²SCAN single point with band energies, 7 runs (4 atoms, 400 k-points): from 16 s (bands at 132 k-points) to 35 s (bands at 320 k-points) on 4 vCPUs (AMD EPYC), summing to 2.9 min.", "r²SCAN single point with band energies, 12 runs (4 atoms, 400 k-points): from 12 s (bands at 808 k-points) to 29 s (bands at 2,203 k-points) on 16 vCPUs (AMD EPYC), summing to 4.3 min.", "BoltzTraP2, band interpolation and Boltzmann transport, 4 runs (4 atoms, 2 bands): from 3 s (132 irreducible k-points) to 23 s (2,203 irreducible k-points) on 4 vCPUs (AMD EPYC), summing to 34 s.", "BoltzTraP2, band interpolation and Boltzmann transport, 2 runs (4 atoms, 2 bands): 88 s (5,838 irreducible k-points) and 19 min (16,380 irreducible k-points) on 32 vCPUs (Intel Xeon).", "Together these used 12 vCPU-hours."]}}